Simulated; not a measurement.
{"fragment": "SiH3Br", "formula": "SiH3Br", "covered_by": "Si*, 24 in the cell, or 17.6 a nm²", "face": "C54-TiSi₂(111)", "about": "Part of a network of reactions for the thermal atomic layer deposition of TiSi2 on itself. The slab was cut from the crystal at rev-vdW-DF2's lattice (a = 4.805, b = 8.267, c = 8.541 Å), and is 6.9 Å thick, with its lowest 42% of atoms held and Si outermost. In rev-vdW-DF2 it had the lowest surface energy of 26 endings of 9 low-index faces that aren't polar, each in its smallest cell, at chemical potentials midway between those of the film's equilibria with its two neighbouring solids. In rev-vdW-DF2's tests of this slab with Cl, CO and an adatom, a finer k-mesh than the energies' moved an energy of adsorption by up to 0.01 eV (1.1%), a wider cell (where the site was the same) by 0.006 eV (0.5%), and more held layers by 0.04 eV (3.5%), where the percentages are of those energies' mean size. The film is taken to be this form of the crystal, though it may grow in another, or be amorphous.", "method": "Plane-wave PAW DFT in our DFT code. rev-vdW-DF2 made the structures and vibrations, from starts that learned potentials proposed, and r²SCAN+rVV10, optB88-vdW and RPBE are single points on those structures. optB88-vdW is close kin to rev-vdW-DF2, so their agreement shows little. RPBE has no dispersion, so it binds large fragments too weakly, to the slab and to each other. A star marks what is adsorbed. Energies are electronic, with no zero-point energy unless they say so. PET-MAD ran with D3 dispersion. The slab is Ti24Si48, with its lowest 30 atoms held, in a cell of 1.36 nm² by 27.5 Å, with a dipole correction. Its k-mesh is 2×2 shifted for structures and 3×3 for energies, which are extrapolated from a Gaussian smearing of 0.2 eV. Each energy had a search for lower electronic states. rev-vdW-DF2's also tested for a magnet, and the other methods have spin only where it found one. In a bond or a structure the slab's atoms are marked (s) and the layer's (l), and z is from the slab's highest atom under the layer alone. Atoms count as bonded within 1.22 times the sum of their covalent radii plus 0.1 Å, and hollows of different stacking aren't told apart. Wavenumbers are with the slab held still, so by the reduced mass the stretch of a bond to one of its atoms is too low, by up to about half where that atom is much the lighter. The layer is held still too, so the stretch of a heavy atom's bond to one of its light atoms can be several times too low. The layer serves as the surface. Its atoms stay near their places in the lowest arrangement found in which all touch the slab, and none of the slab's moves by over about 1.8 Å. Each energy is taken against that layer alone. Whatever the equation names is added to the whole layer. Whether such a layer would form, or last at a process's temperature, isn't tested here.", "the_layer_alone_in_rev-vdW-DF2": {"copies_by_their_bonds": {"Si to 1 Si": 9, "Si to 2 Si and 1 Ti": 6, "Si to 4 Si and 2 Ti": 3, "Si to 3 Si and 2 Ti": 2, "Si to 2 Si": 1, "Si to 2 Si and 2 Ti": 1, "Si to 3 Si and 1 Ti": 1, "Si to 1 Si and 1 Ti": 1}, "contacts_of_bonding_length_between_copies": {"Si–Si": 41}, "it_rebuilds_the_face": "It moves atoms of the slab by up to about 1.1 Å."}, "known_errors": ["Against 9 binding energies of H, O and small molecules on Ru, Rh and Ir, derived from measurements, the mean absolute error was 0.33 eV (29% of the mean size) in rev-vdW-DF2, 0.49 (43%) in r²SCAN+rVV10, 0.33 (29%) in optB88-vdW and 0.29 (25%) in RPBE. In rev-vdW-DF2, all of them were too strong. RPBE's error is mostly that of NH₃ and two alkanes, which it binds too weakly or not at all. In rev-vdW-DF2, 7 differences between them of over 0.2 eV (0.61 on average) were 25% off, and 100% had the right sign. So rev-vdW-DF2 missed our pass mark (0.2 eV and 25%, with differences under 50% off and 85% right in sign). Trends between faces are barely tested. No measured case had a halogen, a precursor or a large ligand, or was on Mo or a compound.", "That check is of clean faces. Among spectators only two values were checked, water's binding among O on Ru and CO's barrier to burning among O on Rh (with 0.44 of a layer, against the measured 0.5), and the mean absolute error was 0.18 eV (20% of the mean size) in rev-vdW-DF2, 0.33 (37%) in r²SCAN+rVV10, 0.18 (21%) in optB88-vdW and 0.27 (30%) in RPBE. These are too few for a pass.", "A lower arrangement may exist. A fragment that is no step's reactant has seldom had such a start.", "Of 161 random states and tops on covered faces, a search twice as long from another seed found one lower by over 0.1 eV for 29 (18%), by 1.12 eV at most, and only a higher one for 25. It found one for 1 of the 2 that had none.", "In 14 random cases with no spin in the narrower cells, VASP's r²SCAN+rVV10 gave the saddles' heights over their two ends within 0.008 eV of this program's on average (1.0% of their mean size), and 0.04 eV at worst."], "search": "The learned potential PET-MAD relaxed 40 starts, and then 16 changes to the lowest. The starts brought the free molecule down onto the layer, so a lower form may lie behind a barrier. Another learned potential relaxed the lowest again, with more starts. DFT relaxed 5 of the proposed structures.", "reaction": "SiH3Br(g) → SiH3Br*", "its_energy_eV": {"covered": {"rev-vdW-DF2": -0.44, "r²SCAN+rVV10": -0.43, "optB88-vdW": -0.52, "RPBE": 0.22, "range": "0.74 eV, 184% of their mean size (0.09 eV without RPBE)", "signs": "differ, but only by RPBE's"}}, "in_rev-vdW-DF2": {"bonded": "no bond to the slab", "bonds_to_the_slab_Å": "none, and the nearest contact is 3.13 Å", "own_bonds_Å": {"Si1–H2": 1.49, "Si1–H3": 1.49, "Si1–H4": 1.49, "Si1–Br5": 2.25}, "bader_charge_e": -0.03, "bader_charges_e": {"Si1": 2.6, "H2": -0.64, "H3": -0.65, "H4": -0.65, "Br5": -0.69}, "work_function_eV": {"the_layer_alone": 4.53, "with_it": 4.45}, "wavenumbers_cm-1": "20 24 38 46 64 160 391 590 603 864 895 914 2154 2182 2191", "structure_Å": "Si1 0.00 0.00 4.69; H2 0.26 -0.59 6.03; H3 0.50 -0.89 3.61; H4 -1.44 0.32 4.52; Br5 1.14 1.93 4.56"}, "notes": ["So that value says nothing of the layer's effect, and isn't given."], "doubts": ["Some of these results are doubtful; see the notes after them."], "notes_on_the_results": {"doubts": ["SiH3Br* moves an atom of the slab or the layer by 1.09 Å, so it doesn't simply lie on the face as that was cut."]}, "run_times": ["a search for a fragment's layers with the learned potential PET-MAD (102 atoms): 2,171 s on 16 vCPUs (AMD EPYC).", "anneals by molecular dynamics, and relaxations with a learned potential, and not DFT (96 atoms): 147 s on one shared H100.", "relaxations with a learned potential, and not DFT, 2 runs (96 to 101 atoms): 1 to 13 s each on one shared H100.", "rev-vdW-DF2 relaxation of a slab in our DFT code, 10 runs (96 to 101 atoms): 77 to 524 s each on 16 vCPUs (AMD EPYC, Intel Xeon).", "rev-vdW-DF2 single point on a slab in our DFT code, with a search for lower electronic states, 6 runs (96 to 101 atoms): 18 to 818 s each on 16 vCPUs (AMD EPYC, Intel Xeon).", "a search for a fragment's poses with the learned potential PET-MAD (101 atoms): 371 s on 16 vCPUs (Intel Xeon).", "r²SCAN+rVV10 single point on a slab in our DFT code, with a search for lower electronic states, 3 runs (96 to 101 atoms): 141 to 467 s each on 16 vCPUs (AMD EPYC, Intel Xeon).", "optB88-vdW single point on a slab in our DFT code, with a search for lower electronic states, 3 runs (96 to 101 atoms): 45 to 46 s each on 16 vCPUs (AMD EPYC).", "RPBE single point on a slab in our DFT code, with a search for lower electronic states, 3 runs (96 to 101 atoms): 34 to 98 s each on 16 vCPUs (AMD EPYC, Intel Xeon).", "rev-vdW-DF2 force constants of an adsorbate by finite differences in our DFT code (101 atoms): 820 s on 16 vCPUs (Intel Xeon)."]}